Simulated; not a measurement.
{"formula": "TiMoC2", "space_group": "R3m", "property": "phonon spectrum", "method": {"name": "harmonic phonons by finite displacements in r²SCAN", "program": "The DFT code for the forces and phonopy 4.13 for the interpolation, with our own scripts for the force constants and sums", "known_error": "In our tests on crystals that r²SCAN makes metals without moments, the entropy at 298 K was typically 2% from the measured one and at worst 13% too low (13 crystals), the highest optical frequency at Γ, without any longitudinal shift, typically 4% and at worst 14% (14), and the zone's boundary wasn't tested."}, "notes": ["The force constants are from frozen waves at 8 distinct wavevectors, on a superlattice that is at least 12 Å across.", "The electrons are smeared by 0.15 eV, which weakens any anomaly that comes from the Fermi surface.", "The sums over the modes are given whether or not the crystal survives to each temperature, and leave out anharmonicity, thermal expansion and the electrons' part.", "The k-points can move a metal's low modes far: in our tests a denser mesh raised one by half in one metal, and made a large imaginary one real in another.", "An instability that the Fermi surface causes between the calculated wavevectors could be missed, as could a weak one to a uniform strain.", "The Debye temperature is that of a Debye spectrum with the same mean frequency, and can lie far from the usual one, which rests on the sound waves.", "The dispersion's lines are in the reciprocal axes of the conventional cell, and run from Γ up to the wave that doubles the primitive cell. A point with * is interpolated, which is least sure for the lowest branches, and can make a real mode imaginary.", "Wavevectors q are in the reciprocal axes of the conventional cell."], "structure": {"cell": {"a": 3.005, "c": 15.748}, "sites": [["Ti", "3a", 0, 0, 0], ["Mo", "3a", 0, 0, 0.1758], ["C", "3a", 0, 0, 0.4226], ["C", "3a", 0, 0, 0.5902]], "relaxed_in": "r²SCAN", "starting_structure": "a calculated one from the Alexandria database"}, "values": {"has_imaginary_modes": false, "highest_frequency_cm-1": 739, "optical_frequencies_at_gamma_cm-1": [220, 220, 404, 517, 517, 603, 687, 687, 739], "frequencies_at_zone_boundary_cm-1": {"q = (0, 0, 3/2)": [141, 141, 183, 183, 249, 352, 496, 496, 670, 690, 690, 702], "q = (1/2, 0, 1/2)": [239, 245, 263, 286, 336, 401, 537, 566, 600, 659, 685, 735], "q = (0, 1/2, 1)": [242, 252, 263, 299, 327, 398, 547, 586, 606, 654, 684, 723]}, "dispersion_cm-1": {"(ζ, 0, 0)": {"ζ = 0": [0, 0, 0, 220, 220, 404, 517, 517, 603, 687, 687, 739], "ζ = 3/8*": [217, 222, 260, 281, 347, 379, 533, 570, 591, 664, 686, 731], "ζ = 3/4": [189, 205, 234, 248, 319, 348, 524, 543, 611, 680, 689, 712], "ζ = 9/8*": [137, 154, 210, 210, 242, 368, 510, 516, 633, 686, 693, 712], "ζ = 3/2": [242, 252, 263, 299, 327, 398, 547, 586, 606, 654, 684, 723]}, "(ζ, ζ, 0)": {"ζ = 0": [0, 0, 0, 220, 220, 404, 517, 517, 603, 687, 687, 739], "ζ = 1/6*": [181, 195, 254, 264, 326, 365, 539, 550, 584, 674, 699, 717], "ζ = 1/4": [233, 254, 281, 303, 343, 372, 559, 566, 577, 651, 705, 718], "ζ = 1/3*": [257, 262, 295, 330, 345, 358, 566, 576, 578, 642, 707, 715], "ζ = 1/2": [242, 252, 263, 299, 327, 398, 547, 586, 606, 654, 684, 723]}, "(0, 0, ζ)": {"ζ = 0": [0, 0, 0, 220, 220, 404, 517, 517, 603, 687, 687, 739], "ζ = 3/8*": [44, 44, 82, 217, 217, 400, 514, 514, 611, 688, 688, 736], "ζ = 3/4*": [86, 86, 159, 208, 208, 387, 506, 506, 630, 689, 689, 727], "ζ = 9/8*": [122, 122, 194, 194, 221, 366, 499, 499, 655, 690, 690, 713], "ζ = 3/2": [141, 141, 183, 183, 249, 352, 496, 496, 670, 690, 690, 702]}}, "density_of_states": {"bin_width_cm-1": 40, "percent_of_modes": [0, 0, 1, 2, 3, 9, 15, 6, 8, 7, 0, 0, 2, 9, 11, 3, 7, 15, 4]}, "mean_frequency_cm-1": 452, "mean_frequency_by_element_cm-1": {"Ti": 313, "Mo": 268, "C": 613}, "debye_temperature_of_the_mean_frequency_K": 867, "widest_gap_cm-1": 92, "branch_groups": [{"branches": 6, "range_cm-1": [0, 404], "kinetic_energy_percent": {"Ti": 48, "Mo": 48}}, {"branches": 6, "range_cm-1": [496, 739], "kinetic_energy_percent": {"C": 96}}], "zero_point_energy_meV_per_atom": 84.0, "vibrational_free_energy_meV_per_atom": {"50 K": 84, "100 K": 84, "200 K": 79, "298 K": 69, "600 K": 5, "1000 K": -133}, "vibrational_entropy_J_per_K_mol_atoms": {"50 K": 0.2, "100 K": 1.7, "200 K": 7.1, "298 K": 12.9, "600 K": 26.9, "1000 K": 38.8}, "isochoric_heat_capacity_J_per_K_mol_atoms": {"50 K": 0.7, "100 K": 4.3, "200 K": 12.0, "298 K": 16.9, "600 K": 22.3, "1000 K": 23.9}, "isochoric_specific_heat_at_298_K_J_per_g_K": 0.402, "mean_on_site_force_constant_N_per_m": {"Ti": 300, "Mo": 454, "C": 274}, "rms_displacement_along_one_axis_at_298_K_Å": {"Ti": 0.049, "Mo": 0.04, "C": 0.056}, "rms_displacement_along_one_axis_at_0_K_Å": {"Ti": 0.035, "Mo": 0.027, "C": 0.049}, "rms_displacement_by_axis_at_298_K_Å": {"Ti": {"c": 0.047, "perpendicular to c": 0.049}, "Mo": {"c": 0.039, "perpendicular to c": 0.041}, "C": {"c": 0.056, "perpendicular to c": 0.056}}}, "ground_state": {"method": "r²SCAN", "program": "dft", "energy_above_hull_meV_per_atom": 53, "magnetic_order": "none"}, "notes_on_the_results": {"notes": ["The zone's boundary is listed only where a wave doubles the cell. The softest mode there has 75% of its kinetic energy on Mo and 16% on Ti, and moves the atoms mostly perpendicular to c. Mo moves furthest.", "The remaining notes are on the crystal's structure and ground state.", "The crystal lies 53 meV per atom above another structure of this formula, one from our own calculations in space group P6_3/mmc."]}, "run_times": {"this_property": ["r²SCAN single point (4 atoms, 4,000 k-points): 15 s on 4 vCPUs (Intel Xeon).", "r²SCAN single point, 56 runs: from 15 s (4 atoms, 4,000 k-points) to 2.4 min (16 atoms, 1,000 k-points) on 16 vCPUs, summing to 61 min.", "phonopy, phonon spectrum and thermal properties from given force constants (4 atoms): 2 s on 4 vCPUs (AMD EPYC).", "phonopy, phonon density of states from given force constants (4 atoms): 2 s on 4 vCPUs (AMD EPYC).", "phonopy, phonon dispersion from given force constants (4 atoms): 2 s on 4 vCPUs (AMD EPYC).", "Together these used 16 vCPU-hours."]}}